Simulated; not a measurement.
{"formula": "Cd2SnGeP4", "space_group": "I-4", "property": "lattice thermal conductivity", "of": {"temperature_K": 600}, "method": {"name": "the phonons' Boltzmann equation with three-phonon, four-phonon and isotope scattering, and wave-like tunnelling between branches, on forces from r²SCAN", "program": "The DFT code, phono3py 4.13 and FourPhonon 1.3, with our own scripts for the force constants", "known_error": "In our test of r²SCAN near 300 K on 44 crystals that are bonded in three dimensions, it lay typically 13% above single crystals' measured values and 50% above polycrystals', and one in ten was off by a factor of 2."}, "notes": ["Sn and Ge are ordered here on sites with like surroundings, over which a real sample may mix them at random. The conductivity is the ordered model's. Scattering by disorder is left out, so the disordered alloy's may be several times lower, above all where it mixes unlike masses.", "The conductivity is a mean over directions, for the perfect lattice as it is at 0 K, whether or not that survives to this temperature.", "The force constants were fitted to the forces in 178 randomly displaced supercells, with Born charges found by perturbation theory with r²SCAN.", "The strongest bonds set the cubic forces' share, which says little of a loosely held atom.", "The carriers' medians are weighted by the heat that each mode carries, and that of the free path needn't be the product of the other two. These medians follow whichever modes still carry the heat, so more scattering can raise them.", "Branches are counted from the lowest at each wavevector.", "The phonons' mesh has 1,210 wavevectors, and a listed mode's share of the heat is that of all its equivalent wavevectors together. The modes nearest Γ also stand for the longer waves that the mesh misses, so their shares, and those of the lowest frequencies, depend on the mesh. The four-phonon rates are sampled at random, so the lifetime and share of a mode that is scattered mostly that way can be far off.", "Tunnelling between branches is in the conductivity, and is left out of the shares of the heat and of the medians.", "The grains' walls are taken to scatter every phonon. The values by axis within one grain have the bulk crystal's tunnelling.", "An element's sites are numbered in the order in which the structure lists them.", "Wavevectors q are in the reciprocal axes of the conventional cell.", "The values leave out spin–orbit coupling."], "structure": {"cell": {"a": 5.845, "c": 11.227}, "sites": [["Cd", "2a", 0, 0, 0], ["Cd", "2c", 0, 0.5, 0.25], ["Sn", "2b", 0, 0, 0.5], ["Ge", "2d", 0, 0.5, 0.75], ["P", "8g", 0.2293, 0.2649, 0.6309]], "relaxed_in": "r²SCAN", "starting_structure": "a calculated one from the Open Quantum Materials Database"}, "values": {"conductivity_W_per_m_K": 5.8, "conductivity_by_axis_W_per_m_K": {"a": 5.9, "b": 5.9, "c": 5.5}, "isotopically_pure_conductivity_W_per_m_K": 5.9, "conductivity_in_100_nm_grains_W_per_m_K": 2.7, "conductivity_by_axis_within_one_100_nm_grain_W_per_m_K": {"a": 2.8, "b": 2.8, "c": 2.6}, "frequency_below_which_heat_is_carried_in_100_nm_grains_cm-1": {"50%": 49, "90%": 112}, "percent_of_heat_by_the_lowest_three_branches_in_100_nm_grains": 69, "lattice_thermal_diffusivity_mm2_per_s": 3.4, "isochoric_heat_capacity_MJ_per_m3_K": 1.68, "heat_carriers": {"median_free_path_nm": 130, "median_speed_km_per_s": 2.4, "median_lifetime_ps": 48, "percent_of_heat_capacity_that_carries_half_the_heat": 0.52}, "frequency_below_which_heat_is_carried_cm-1": {"50%": 37, "90%": 80}, "percent_of_heat_by_frequency_cm-1": {"0 to 20": 14, "20 to 40": 43, "40 to 60": 27, "60 to 80": 6, "80 to 100": 4, "100 to 120": 3, "over 120": 4}, "percent_of_heat_by_branch": {"1": 32, "2": 30, "3": 23, "4": 1, "5": 3, "6": 2, "7 to 24": 9}, "modes_that_carry_the_most_heat": [{"branch": 3, "at": "q = (1/11, 0, 0)", "equivalent_wavevectors": 4, "frequency_cm-1": 24, "speed_km_per_s": 4.6, "lifetime_ps": 140, "percent_of_heat": 6.4}, {"branch": 3, "at": "q = (1/11, 0, 1/5)", "equivalent_wavevectors": 8, "frequency_cm-1": 39, "speed_km_per_s": 4.7, "lifetime_ps": 49, "percent_of_heat": 4.4}, {"branch": 2, "at": "q = (1/11, 0, 0)", "equivalent_wavevectors": 4, "frequency_cm-1": 16, "speed_km_per_s": 3.0, "lifetime_ps": 190, "percent_of_heat": 3.7}, {"branch": 1, "at": "q = (1/11, 0, 1/5)", "equivalent_wavevectors": 8, "frequency_cm-1": 17, "speed_km_per_s": 2.1, "lifetime_ps": 190, "percent_of_heat": 3.3}, {"branch": 3, "at": "q = (1/11, 1/11, 0)", "equivalent_wavevectors": 4, "frequency_cm-1": 36, "speed_km_per_s": 4.8, "lifetime_ps": 68, "percent_of_heat": 2.9}, {"branch": 3, "at": "q = (0, 0, 1/5)", "equivalent_wavevectors": 2, "frequency_cm-1": 26, "speed_km_per_s": 4.4, "lifetime_ps": 110, "percent_of_heat": 2.9}, {"branch": 2, "at": "q = (1/11, 0, 1/5)", "equivalent_wavevectors": 8, "frequency_cm-1": 25, "speed_km_per_s": 2.9, "lifetime_ps": 79, "percent_of_heat": 2.8}, {"branch": 1, "at": "q = (1/11, 0, 0)", "equivalent_wavevectors": 4, "frequency_cm-1": 15, "speed_km_per_s": 2.9, "lifetime_ps": 140, "percent_of_heat": 2.5}], "heat_capacity_weighted_anharmonic_linewidth_percent_of_frequency": 1.4, "cubic_forces_at_classical_thermal_displacements_percent_of_harmonic": 24, "four_phonon_percent_of_heat_carrying_phonons_scattering": 25, "tunnelling_percent_of_conductivity": 2}, "ground_state": {"method": "r²SCAN", "program": "dft", "energy_above_hull_meV_per_atom": 4, "magnetic_order": "none"}, "notes_on_the_results": {"notes": ["The conductivity would be 40% higher without four-phonon scattering, and 1% lower in the relaxation-time approximation.", "Our own correction for the longest sound waves, which phono3py's mesh samples poorly, gives 15% of the conductivity.", "Tunnelling isn't calculated again for the mean values without four-phonon scattering, with one isotope of each element and in grains, but is held at 0.09 W/(m K).", "By the fitted force constants, the lowest optical mode at Γ is 62 cm⁻¹, moving the atoms mostly perpendicular to c, with 76% of its kinetic energy on Cd (43% on Cd2 and 33% on Cd1) and 13% on P; and the lowest mode of the waves that double the cell, at q = (1/2, 1/2, 0), is 51 cm⁻¹, with 69% of its kinetic energy on Cd (50% on Cd1 and 19% on Cd2), 15% on Sn and 15% on P.", "A separate calculation of its harmonic spectrum, by frozen waves, found no imaginary mode at its own wavevectors.", "The remaining notes are on the crystal's structure and ground state.", "At its size, the gap in r²SCAN is typically 20 to 40% too narrow, by our tests, and can be under half the real one."]}, "run_times": {"this_property": ["Drawing of randomly displaced supercells: 1 s on 4 vCPUs (Intel Xeon).", "r²SCAN single point, 96 runs: from 8 s (32 atoms, 12 k-points) to 20 s (40 atoms, 12 k-points) on 16 vCPUs (AMD EPYC), summing to 19 min.", "r²SCAN single point, 86 runs: from 15 s (24 atoms, 12 k-points) to 43 s (32 atoms, 9 k-points) on 4 vCPUs, summing to 35 min.", "r²SCAN DFPT permittivity and Born charges with their ground state (8 atoms, 128 k-points, further k-points of its own for the field's response): 2.2 min on 16 vCPUs (AMD EPYC).", "phono3py and FourPhonon, phonon Boltzmann transport with three-phonon scattering and randomly sampled four-phonon processes, after a fit of force constants to given forces (8 atoms, 1,210 three-phonon q-points): 2.4 min on 16 vCPUs (AMD EPYC).", "Together these used 8.5 vCPU-hours."]}}